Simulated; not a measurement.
{"formula": "MgHf2Nb3N6", "space_group": "C2/m", "property": "optical response and colour of a metal", "method": {"name": "r²SCAN", "program": "dft", "known_error": "In our tests on 21 metals, its reflectance near 633 nm missed the measured one by 4 percentage points in the median, but by 19 to 28 in copper, TiN and AuAl₂, and in an earlier test by 38 in VN."}, "notes": ["The spectrum is that of independent particles, without local fields or spin–orbit coupling. The free electrons' damping isn't calculated, but taken as 0.1 eV. The transitions between bands are smeared by 0.1 eV, and their lifetimes, which would smooth peaks and dips, are left out.", "A reflectance is a flat surface's at normal incidence, and the colour is that of its mirror reflection in daylight. They and ε are means over polarisations. The film is free-standing and has that mean ε, and the sunlight is AM1.5G. The sphere is far smaller than the wavelength, and a value for a range is a mean over photon energy.", "The lowest plasmon is taken as the first energy at which ε₁ rises through zero with an ε₂ under 2, or under 5 if that zero is sharp. The strongest peak of energy loss can lie far higher. Over 8 eV ε₁ often grazes zero, so the plasmon can be many eV wide, and another zero could have counted. Its energy hasn't been tested against measurement."], "values": {"unscreened_plasma_energy_of_free_electrons_eV": 4.65, "least_unscreened_plasma_energy_over_polarisations_eV": 2.78, "polarisation_of_plasmon_and_onset": "in the direction in which the crystal conducts best", "lowest_plasmon_eV": 17.55, "interband_onset_eV": null, "reflectance_percent": {"450 nm": 52, "550 nm": 52, "633 nm": 64, "650 nm": 65}, "permittivity_at_633_nm": {"ε1": -4.3, "ε2": 14}, "interband_ε2": {"0.5 eV": 40, "0.75 eV": 30, "1 eV": 38, "1.25 eV": 24, "1.5 eV": 16, "2 eV": 13, "3 eV": 7.8, "5 eV": 4.8}, "plasmonic_quality_−ε1/ε2_at_633_nm": 0.31, "colour_CIELAB": {"L*": 79, "a*": 8, "b*": 4, "C*": 9}, "sunlight_absorbed_by_an_opaque_piece_percent": 39, "daylight_through_a_10_nm_film_percent": 39, "width_of_hyperbolic_range_eV": 0.6, "absorption_of_a_small_sphere_in_water_um2_per_um3": {"400 to 700 nm": 27, "700 to 1350 nm": 3.5}, "mean_interband_ε2_from_800_to_2500_nm": 29}, "structure": {"cell": {"a": 13.786, "b": 3.122, "c": 6.307, "beta": 105.01}, "sites": [["Mg", "2a", 0, 0, 0], ["Hf", "4i", 0.339, 0, 0.6761], ["Nb", "2c", 0, 0, 0.5], ["Nb", "4i", 0.3421, 0, 0.1814], ["N", "4i", 0.1659, 0, 0.0792], ["N", "4i", 0.1701, 0, 0.5759], ["N", "4i", 0.4986, 0, 0.7605]], "relaxed_in": "r²SCAN", "starting_structure": "a calculated one from the Alexandria database"}, "ground_state": {"method": "r²SCAN", "program": "dft", "energy_above_hull_meV_per_atom": 93, "magnetic_order": "none"}, "notes_on_the_results": {"notes": ["The free electrons' plasma energy is 4.65 eV (5.6 along b, 5.0 at 50° from c and 2.8 at 35° from a). The plasmon is given for light polarised in the direction in which the crystal conducts best. That polarisation's ε₁ first rises through zero at 3.31 eV, but with an ε₂ of 3.9 that is too damped to count as a plasmon. With such a loss a zero counts only if its width is under a fifth of its energy, and this one's width is 1.32 eV. The lowest zero that is sharp, or has little loss, is the plasmon at 17.55 eV.", "Up to 8 eV, the mean ε₂ of the transitions between bands has local peaks of 39 at 1.0 eV and 13 at 2.6 eV. For light polarised in the direction in which the crystal conducts best, the ε₂ of the transitions between bands is already over 1 at 0.3 eV, the lowest energy that is looked at, so no onset is given. A clear window, in which it stays under 1 just above the plasmon, is looked for only where the plasmon lies under 5 eV.", "At 633 nm, by axis, ε is −13 + 16i at 51° from c, −9.6 + 5.5i along b and 9.7 + 20i at 36° from a. Depending on the polarisation, the reflectance runs from 49 to 75%, a contrast of 26 points.", "Between 0.5 and 5 eV, a small sphere of it in water absorbs with its most prominent peak at 3.19 eV, where its cross-section for each volume is 56 μm² per μm³ and ε is −2.3 + 3.8i for the polarisation that absorbs most. The sphere's plasmon needs ε₁ near −3.5 and a small ε₂.", "From 1.07 eV to 1.67 eV the crystal is hyperbolic: ε₁ is negative for one polarisation and positive for another, and in both larger in size than ε₂. The loss matters least at 1.32 eV, where ε is −33 + 19i along b and 16 + 11i at 34° from c. Its lower end is set by the negative ε₁, and just beyond it ε is −43 + 43i along b. Its upper end is set by the positive ε₁, and just beyond it ε is 17 + 17i at 34° from c."]}, "run_times": {"this_property": ["r²SCAN single point with independent-particle optics (12 atoms, 525 k-points, 136 bands, k·p interpolation between the k-points): 35 s on 16 vCPUs (AMD EPYC)."]}}